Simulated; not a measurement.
{"formula": "Li2UZr2Se6", "space_group": "C2/m", "property": "band gap", "method": {"name": "HSE06, without phonons or spin–orbit coupling", "program": "dft", "known_error": "In our tests HSE06 left no gap in two magnets that are measured to have one of about 1 eV or more."}, "notes": ["The calculation keeps the crystal's symmetry, so it could miss a gap that needs orbitals or charges to order, or atoms to pair.", "The remaining notes are on the crystal's structure and ground state.", "A partly filled 5f shell has several states in r²SCAN, and a calculation can end in one that is up to 0.1 eV per atom above the lowest, with another gap and another ranking of the magnetic orders. In our tests, r²SCAN's volumes for metals with moments on uranium ran from 4% too small to 7% too large.", "DFT can miss strong correlation in the 5f bands of uranium, so the real states at the Fermi level may be quite different.", "r²SCAN can give a metal moments that are too large, or that the real one lacks, and can choose the wrong order."], "caution": "The crystal's structure or ground state is in some doubt; see the notes after the results.", "values": {"band_gap_eV": 0.0}, "structure": {"cell": {"a": 6.729, "b": 11.766, "c": 6.924, "beta": 109.02}, "sites": [["Li", "4g", 0, 0.1654, 0], ["U", "2c", 0, 0, 0.5], ["Zr", "4h", 0, 0.3349, 0.5], ["Se", "4i", 0.2671, 0, 0.2487], ["Se", "8j", 0.2442, 0.3236, 0.2522]], "relaxed_in": "r²SCAN", "starting_structure": "a calculated one from the Alexandria database"}, "ground_state": {"method": "r²SCAN", "program": "dft", "energy_above_hull_meV_per_atom": 36, "band_gap_eV": 0.0, "band_gap_with_spin_orbit_eV": 0.0, "magnetic_order": "antiferromagnetic", "kind_of_order_is_decided_in_this_method": false}, "notes_on_the_results": {"notes": ["The remaining notes are on the crystal's structure and ground state.", "The ground state's moments on uranium are the spins alone, without the orbital moments that spin–orbit coupling brings. The real moments on uranium, and their order, may be quite different, and in many such metals they vanish.", "The magnetic order is undecided, since the lowest states are too close to rank with confidence."]}, "run_times": {"this_property": ["HSE06 single point with band energies, 4 runs (22 atoms, 30 k-points, bands at 12 k-points, spin-polarised): 10 to 14 min each on 32 vCPUs (AMD EPYC), summing to 49 min.", "PBEsol+U single point, 3 runs (22 atoms, 9 k-points, spin-polarised): 22 to 50 s each on 4 vCPUs (Intel Xeon), summing to 1.9 min.", "PBEsol+U search for the lowest filling of the orbitals (22 atoms, 9 k-points, spin-polarised, light settings): 82 s on 4 vCPUs (Intel Xeon).", "Together these used 27 vCPU-hours."]}}